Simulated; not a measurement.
{"formula": "SrCa2SnH2", "space_group": "Cmcm", "property": "Mössbauer parameters", "of": {"nucleus": "119Sn"}, "method": {"name": "r²SCAN", "program": "dft", "known_error": "In our tests its isomer shifts missed 27 measured ones by 0.12 mm/s on average, and its splittings were typically a quarter off, and too large for tin(II)."}, "notes": ["The parameters are for atoms at rest. Velocities are for the γ ray of 23.87 keV. The splitting has the sign of eQVzz, for the excited level's tabulated quadrupole moment Q of −132 mb (Stone, IAEA, INDC(NDS)-0833, 2021).", "The isomer shift is against CaSnO₃ or SnO₂, from the density at the nucleus by a straight line that is fitted to the measured shifts of 27 sites. How well it ranks similar crystals hasn't been tested.", "Spin–orbit coupling is left out, which can move the gradients at and beside Sn. In our tests it moved some heavy elements' by next to nothing, and Bi's in Bi₂Se₃ by over half."], "caution": "The crystal's structure or ground state is in some doubt; see the notes after the results.", "structure": {"cell": {"a": 8.922, "b": 11.808, "c": 5.355}, "sites": [["Sr", "4c", 0, 0.1191, 0.25], ["Ca", "8g", 0.1996, 0.394, 0.25], ["Sn", "4c", 0, 0.6871, 0.25], ["H", "8e", 0.1595, 0, 0]], "relaxed_in": "r²SCAN", "starting_structure": "a calculated one from the Open Quantum Materials Database"}, "values": {"sites": {"Sn": {"isomer_shift_mm_per_s": 1.77, "quadrupole_splitting_mm_per_s": 0.69, "Vzz_1e21_V_per_m2": -8.03, "asymmetry": 0.43, "Vzz_axis": "along c"}}}, "ground_state": {"method": "r²SCAN", "program": "dft", "energy_above_hull_meV_per_atom": 18, "magnetic_order": "none"}, "notes_on_the_results": {"notes": ["By Löwdin's projections, Sn's valence shell holds 1.42 s and 3.60 p electrons, of which the p orbital along the axis of Vzz holds 1.24 electrons, and the two across it 1.18 each on average. These counts move charge from anions to cations, so they compare only between sites with like neighbours, and to about 0.03 electron. In our tests an imbalance of under 0.2 electron followed the gradient poorly. In a few test crystals an s electron was worth about +3.6 mm/s of shift, and a p electron −0.4.", "The remaining notes are on the crystal's structure and ground state.", "In r²SCAN, a gap as narrow as this crystal's is often half the real one, or less."]}, "run_times": {"this_property": ["r²SCAN single point with electric field gradients (12 atoms, 175 k-points): 23 s on 4 vCPUs (Intel Xeon).", "r²SCAN single point (12 atoms, 175 k-points): 30 s on 4 vCPUs (Intel Xeon).", "Together these used 3.5 vCPU-minutes."]}}